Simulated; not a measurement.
{"title": "The residual resistivity of amorphous AuAl2", "composition, at.%": {"Au": 33.3, "Al": 66.7}, "the perfect crystal": "AuAl2 (fluorite), Fm-3m (225)", "series": ["The residual resistivity of amorphous Au–Al", "The residual resistivity of AuAl2 (fluorite) as it loses its order", "The residual resistivity of amorphous aluminides"], "method": "The Kubo–Greenwood formula, summed by our own script on the levels and velocities of plane-wave PAW DFT in VASP 6.6.1, in r²SCAN, PBEsol and LDA, all on structures that PBEsol relaxed at 400 eV on 2×2×2 k-points. Each method has one self-consistent run on each cell, on 8 other inequivalent k-points, at 400 eV, with a Gaussian smearing of 0.1 eV and the PBE PAW datasets Al and Au. The runs have no spin, and no moments were tried. A periodic cell conducts perfectly by itself, so each one's conductivity, as a mean over directions, was summed with an added scattering rate η of 0.1 to 0.5 eV (a Lorentzian's half width), and fitted to 1/(ρ + aη) + cη. The result is the cells' mean ρ, and the extrapolation is our own. The atoms are at rest, so it leaves out phonons, as well as grain boundaries, surfaces, spin–orbit coupling and localisation beyond the cell.", "structures found by": "Three glasses of 141 atoms in a cube were quenched on the learned potential PET-MAD-XS, which has no spin, with every mass set to 40 u. Each random packing was held at 2400 K for 4 ps, cooled to 720 K at a fixed volume, in 20 ps, and then further at zero pressure. The learned potential PET-MAD relaxed its atoms, and PBEsol then relaxed those and its volume. That is a far faster quench than any real one, and a deposited film may be less dense, differently ordered, partly crystalline or of several phases.", "our tests": "We haven't tested the size of the glass's cell, or the speed of its quench.", "lab check": "This method missed its lab check on glasses. r²SCAN (or PBEsol, for one with moments) was off by a factor of 1.5 on average, where our limit for passing is 1.35, against the measured resistivities of 14 amorphous alloys of transition metals with Si, Al or N. It was too low for 12 of them, and sevenfold too low for the richest in Si. It also put two of Ti with Si in the wrong order, among three pairs that differ only in composition. All were of two elements, only one had N, and none had Cu, Ru, Rh, Ir, B, C, O or two transition metals.", "results": {"r²SCAN": {"the residual resistivity, in µΩ·cm": 82.2, "the same from each cell alone, µΩ·cm": [74.9, 86.9, 84.9], "the same from η of 0.2 to 0.6 eV, µΩ·cm": 90.3, "states at the Fermi level, per eV and atom": 0.29, "the perfect crystal's states there": 0.32, "energy over the perfect crystal, eV per atom": 0.264}, "PBEsol": {"the residual resistivity, in µΩ·cm": 73.9, "the same from each cell alone, µΩ·cm": [68.3, 77.1, 76.4], "the same from η of 0.2 to 0.6 eV, µΩ·cm": 80.7, "states at the Fermi level, per eV and atom": 0.32, "the perfect crystal's states there": 0.33, "energy over the perfect crystal, eV per atom": 0.217}, "LDA": {"the residual resistivity, in µΩ·cm": 73.9, "the same from each cell alone, µΩ·cm": [68.3, 77.2, 76.4], "the same from η of 0.2 to 0.6 eV, µΩ·cm": 80.5, "states at the Fermi level, per eV and atom": 0.32, "the perfect crystal's states there": 0.33, "energy over the perfect crystal, eV per atom": 0.23}}, "the methods' range, as % of their mean": 11, "each element's rough share of the states at the Fermi level within the atoms' spheres, in r²SCAN, %": {"Au": 59, "Al": 41}, "the relaxed cells, in PBEsol": {"density, g/cm³": 7.86, "the perfect crystal's density, g/cm³": 7.71, "swelling over the perfect crystal with as many atoms, % by volume (unsure by 0.5 points or more)": -1.8, "shortest and typical distance from an atom of the first element to the nearest of the second, Å": {"Au–Au": [2.74, 2.92], "Au–Al": [2.43, 2.55], "Al–Al": [2.56, 2.74]}}, "the first cell": {"vectors, Å": [[13.556, 0.0, 0.0], [0.0, 13.556, 0.0], [0.0, 0.0, 13.556]], "atoms, Å": [["Al", 5.41, 12.41, 8.88], ["Al", 1.85, 9.53, 12.87], ["Al", 12.56, 7.87, 0.63], ["Al", 11.6, 8.98, 4.52], ["Al", 7.49, 5.92, 10.49], ["Al", 5.34, 3.81, 7.97], ["Al", 8.77, 13.02, 3.16], ["Al", 6.14, 8.48, 3.07], ["Al", 0.88, 8.2, 8.31], ["Al", 4.52, 3.94, 4.82], ["Al", 11.88, 10.71, 8.54], ["Al", 11.56, 1.57, 12.55], ["Al", 4.85, 11.28, 3.17], ["Al", 0.49, 2.81, 12.83], ["Al", 8.35, 8.26, 9.36], ["Al", 4.77, 0.94, 10.77], ["Al", 7.66, 13.34, 7.07], ["Al", 11.16, 12.36, 12.55], ["Al", 11.55, 0.08, 8.72], ["Al", 7.95, 4.16, 12.75], ["Al", 6.4, 6.91, 8.0], ["Al", 5.69, 3.63, 10.86], ["Al", 9.68, 6.75, 11.74], ["Al", 2.75, 4.35, 9.14], ["Al", 7.48, 1.54, 1.17], ["Al", 2.93, 2.0, 2.78], ["Al", 9.86, 10.03, 6.53], ["Al", 12.26, 9.97, 11.38], ["Al", 1.25, 10.07, 10.34], ["Al", 8.25, 9.01, 12.41], ["Al", 10.46, 4.04, 11.74], ["Al", 6.21, 11.38, 5.79], ["Al", 10.37, 13.11, 5.97], ["Al", 6.14, 0.66, 4.23], ["Al", 7.56, 8.93, 5.61], ["Al", 12.99, 0.71, 1.36], ["Al", 9.84, 7.21, 5.92], ["Al", 3.87, 9.57, 10.8], ["Al", 10.44, 7.13, 3.03], ["Al", 3.92, 7.68, 12.79], ["Al", 7.42, 10.59, 8.08], ["Al", 3.02, 10.02, 8.22], ["Al", 1.32, 5.45, 3.48], ["Al", 6.35, 12.92, 12.92], ["Al", 13.55, 11.25, 0.4], ["Al", 7.39, 10.75, 0.9], ["Al", 2.08, 0.73, 5.95], ["Al", 2.39, 12.97, 3.45], ["Al", 6.54, 10.67, 10.66], ["Al", 11.25, 11.99, 2.0], ["Al", 9.95, 5.18, 0.85], ["Al", 8.24, 13.1, 9.95], ["Al", 4.69, 2.58, 0.1], ["Al", 10.96, 2.22, 5.19], ["Al", 3.47, 7.18, 7.78], ["Al", 4.49, 10.45, 0.01], ["Al", 9.43, 5.81, 8.43], ["Al", 0.07, 0.99, 3.99], ["Al", 4.83, 1.0, 7.0], ["Al", 4.01, 13.38, 1.42], ["Al", 0.74, 2.72, 7.42], ["Al", 11.7, 2.78, 7.7], ["Al", 2.89, 2.72, 11.52], ["Al", 0.6, 12.33, 7.62], ["Al", 7.23, 3.32, 4.36], ["Al", 5.27, 5.0, 1.47], ["Al", 13.27, 4.14, 9.55], ["Al", 12.75, 5.7, 12.42], ["Al", 12.24, 6.14, 7.74], ["Al", 12.8, 11.73, 5.17], ["Al", 3.46, 10.27, 5.45], ["Al", 8.6, 3.18, 6.72], ["Al", 2.36, 5.14, 0.95], ["Al", 9.6, 9.66, 2.28], ["Al", 11.18, 8.23, 9.48], ["Al", 8.73, 2.23, 10.35], ["Al", 2.41, 12.48, 12.91], ["Al", 1.78, 7.83, 1.86], ["Al", 2.49, 7.07, 10.42], ["Al", 0.59, 7.46, 5.6], ["Al", 12.34, 5.16, 2.43], ["Al", 9.0, 0.52, 12.42], ["Al", 9.72, 10.39, 10.22], ["Al", 7.63, 6.73, 1.55], ["Al", 9.41, 2.22, 2.9], ["Al", 2.29, 12.75, 10.11], ["Al", 9.94, 4.7, 3.85], ["Al", 0.98, 9.82, 3.68], ["Al", 13.08, 4.67, 5.46], ["Al", 5.25, 7.16, 5.4], ["Al", 7.71, 6.51, 4.23], ["Al", 0.15, 1.23, 10.25], ["Al", 6.22, 6.25, 12.76], ["Al", 3.83, 6.48, 3.04], ["Au", 1.47, 3.08, 4.72], ["Au", 3.63, 9.02, 3.17], ["Au", 0.06, 13.51, 12.57], ["Au", 13.53, 7.81, 10.71], ["Au", 6.13, 8.16, 10.91], ["Au", 0.89, 3.3, 1.88], ["Au", 1.17, 5.57, 7.49], ["Au", 6.56, 1.31, 8.89], ["Au", 9.68, 12.01, 8.16], ["Au", 8.55, 1.18, 5.14], ["Au", 10.23, 0.63, 1.11], ["Au", 11.26, 10.1, 0.21], ["Au", 1.02, 10.01, 6.32], ["Au", 8.51, 11.58, 12.12], ["Au", 6.44, 12.9, 1.96], ["Au", 12.03, 8.63, 7.06], ["Au", 1.4, 4.78, 11.33], ["Au", 7.68, 3.98, 8.9], ["Au", 12.76, 0.62, 6.4], ["Au", 7.87, 4.11, 1.94], ["Au", 3.28, 3.05, 6.86], ["Au", 11.94, 3.75, 0.31], ["Au", 6.12, 8.54, 0.43], ["Au", 11.44, 5.82, 10.17], ["Au", 6.8, 1.87, 12.3], ["Au", 3.01, 5.98, 5.43], ["Au", 2.5, 1.64, 9.24], ["Au", 5.38, 2.7, 2.65], ["Au", 2.42, 1.38, 0.14], ["Au", 10.64, 4.7, 6.31], ["Au", 11.25, 2.23, 10.09], ["Au", 3.12, 12.62, 7.75], ["Au", 13.28, 12.15, 10.08], ["Au", 4.05, 4.94, 12.59], ["Au", 4.19, 12.81, 5.18], ["Au", 9.83, 7.69, 0.53], ["Au", 0.12, 12.17, 2.82], ["Au", 6.68, 5.07, 6.13], ["Au", 4.78, 5.84, 9.78], ["Au", 1.34, 7.04, 13.08], ["Au", 5.26, 9.13, 7.05], ["Au", 11.89, 2.57, 2.89], ["Au", 10.35, 11.2, 4.27], ["Au", 7.5, 10.61, 3.59], ["Au", 2.46, 10.99, 1.5], ["Au", 4.45, 12.03, 11.44], ["Au", 13.17, 7.51, 3.16]]}, "run_times": ["melting and quenching, on the learned potential PET-MAD-XS, 3 runs (141 atoms): 1,326 to 1,436 s each on 4 vCPUs (AMD EPYC).", "relaxations with the learned potential PET-MAD, and not DFT, 4 runs (141 to 207 atoms): 21 to 100 s each on 4 vCPUs (AMD EPYC, Intel Xeon).", "PBEsol relaxation, in VASP, 8 runs (141 to 207 atoms): 261 to 1,903 s each on 32 vCPUs (AMD EPYC, Intel Xeon).", "r²SCAN single point with optical matrix elements, in VASP, 6 runs (141 to 207 atoms): 751 to 3,749 s each on 32 vCPUs (AMD EPYC, Intel Xeon).", "PBEsol single point with optical matrix elements, in VASP, 6 runs (141 to 207 atoms): 378 to 1,455 s each on 32 vCPUs (AMD EPYC, Intel Xeon).", "LDA single point with optical matrix elements, in VASP, 6 runs (141 to 207 atoms): 345 to 1,751 s each on 32 vCPUs (AMD EPYC, Intel Xeon)."]}